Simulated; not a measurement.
{"formula": "Ca2MgSi2O7", "space_group": "P2_1/c", "property": "orbital make-up of the electronic states", "method": {"name": "r²SCAN, with Löwdin's projections of the states", "program": "our DFT code", "known_error": "In our tests on 61 crystals, our DFT code and VASP agreed within 0.05 eV on a centre and 1 point on a share nine times in ten, but another choice of orbitals often changes a share by 10 to 60% of itself, and typically moves a centre by 0.1 eV, or by 0.3 for an early metal's d and 0.7 for a metal's p."}, "notes": ["Our DFT code projects the states on free atoms' orbitals, made orthogonal by Löwdin's method, and our own script averages over energy, so counts and shares are approximate.", "A shell's centre is the mean energy of the middle 80% of its filled states, over all its element's atoms, and its marks are the means around their 10% and 90% points. Its count includes its share of the bonds, so a formally empty shell has one too.", "What a shell has below the lowest energy that is counted, as in the 2s bands of N, O and F, is left out, so its count can be short.", "Energies are from the valence-band top, and states are counted down to −12 eV. A shell may have gaps between its marks, so its centre is a mean and needn't be a level. Weight in a distant band can pull a mark far out, and the centre too.", "The shares of the highest filled and the lowest empty state are means over any states that are degenerate with them. Those within 0.3 eV can differ, since a flatter band nearby can outweigh that state.", "The empty d shell of Ca is projected on for the shares, and not for the counts.", "The d shell of Ca is wide enough to take in part of the neighbours' states, so its weight in the filled states can be too high.", "The remaining notes are on the crystal's structure and ground state.", "The gap in r²SCAN is typically 20 to 30% too narrow, by our tests."], "caution": "Some of these results are doubtful; see the notes after them.", "values": {"filled_shells": {"Si 3p": {"electrons_per_atom": 0.9, "centre_eV": -3.67, "lower_mark_eV": -5.5, "upper_mark_eV": -1.9}, "O 2p": {"electrons_per_atom": 5.3, "centre_eV": -2.07, "lower_mark_eV": -4.7, "upper_mark_eV": -0.4}}, "shares_within_0.3_eV_of_the_valence_band_top_percent": {"O 2p": 96, "Ca 3d": 2, "the rest": 2}, "shares_within_0.3_eV_of_the_conduction_band_bottom_percent": {"Ca 3d": 6, "O 2p": 4, "Si 3p": 1, "the rest": 90}, "shares_of_the_highest_filled_state_percent": {"O 2p": 97, "Ca 3d": 1, "the rest": 1}, "shares_of_the_lowest_empty_state_percent": {"Ca 3d": 5, "O 2p": 2, "Si 3p": 1, "the rest": 93}}, "structure": {"cell": {"a": 9.122, "b": 7.71, "c": 9.826, "beta": 121.43}, "sites": [["Ca", "4e", 0.0702, 0.2175, 0.026], ["Ca", "4e", 0.4187, 0.5536, 0.6987], ["Mg", "4e", 0.2155, 0.6052, 0.8882], ["Si", "4e", 0.1607, 0.541, 0.2878], ["Si", "4e", 0.3864, 0.2295, 0.4181], ["O", "4e", 0.0045, 0.0619, 0.6404], ["O", "4e", 0.1426, 0.5512, 0.4442], ["O", "4e", 0.179, 0.7287, 0.2243], ["O", "4e", 0.2503, 0.095, 0.2837], ["O", "4e", 0.3404, 0.0705, 0.8408], ["O", "4e", 0.3745, 0.2266, 0.5759], ["O", "4e", 0.432, 0.6856, 0.0671]], "relaxed_in": "r²SCAN", "starting_structure": "a calculated one from the Materials Project"}, "ground_state": {"method": "r²SCAN", "program": "our DFT code", "energy_above_hull_meV_per_atom": 20, "magnetic_order": "none"}, "notes_on_the_results": {"notes": ["The rest of the states lies in shells that aren't named, such as most elements' outer s, or in no orbital, as between the atoms. At the conduction-band bottom it is so large that the named shells are a poor description. Most metals' empty p shells aren't projected on, so their neighbours' counts and shares take in part of that weight."]}, "run_times": {"this_property": ["Our DFT code, r²SCAN single point with density of states, 2 runs (48 atoms, 36 k-points, 392-point k-mesh for the density of states): 2.0 to 2.5 min each on 16 vCPUs (AMD EPYC).", "Of these, the runs added for the analysis of the shells (methods run: r²SCAN) used 33 vCPU-minutes.", "Of these, the runs added for the analysis of the band edges (methods run: r²SCAN) used 39 vCPU-minutes.", "A calculation may also rest on runs that weren't added for it."]}}